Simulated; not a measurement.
{"formula": "GdYO2Cl2", "space_group": "P4mm", "property": "band gap", "method": {"name": "HSE06, without phonons or spin–orbit coupling", "program": "dft", "known_error": "In our tests on 19 crystals other than halides to which it gave over 6 eV, HSE06 missed the measured gap, mostly an edge of absorption, by 0.65 eV on average, and was usually too narrow."}, "notes": ["Whether the gap is direct is judged in the zone of the magnetic cell, which is twice as large as the crystal's primitive cell and folds its bands.", "HSE06 with spin–orbit coupling isn't set up here for magnets.", "The remaining notes are on the crystal's structure and ground state.", "r²SCAN can choose the wrong magnetic order, or give one to a crystal that really has none."], "values": {"band_gap_eV": 6.32, "gap_type": "direct", "least_direct_gap_eV": 6.32, "band_gap_with_spin_orbit_eV": null}, "structure": {"cell": {"a": 3.913, "c": 6.735}, "sites": [["Gd", "1a", 0, 0, 0], ["Y", "1b", 0.5, 0.5, 0.3363], ["O", "2c", 0.5, 0, 0.1728], ["Cl", "1a", 0, 0, 0.5397], ["Cl", "1b", 0.5, 0.5, 0.8002]], "relaxed_in": "r²SCAN", "starting_structure": "a calculated one from the Open Quantum Materials Database"}, "ground_state": {"method": "r²SCAN", "program": "dft", "energy_above_hull_meV_per_atom": 10, "band_gap_eV": 4.76, "magnetic_order": "antiferromagnetic"}, "run_times": {"this_property": ["HSE06 single point with band energies (12 atoms, 32 k-points, bands at 1 k-point, spin-polarised): 32 s on 16 vCPUs (Intel Xeon)."]}}